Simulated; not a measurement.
{"formula": "InCrVCl6", "space_group": "P312", "property": "effective masses", "method": {"name": "r²SCAN+U+rVV10 without spin–orbit coupling or phonons, as the bare bands' conductivity masses, averaged over each edge's carriers at 300 K", "program": "The DFT code and BoltzTraP2 26.3.1", "known_error": "We have no test on magnets, whose masses depend strongly on the functional and the U."}, "notes": ["A carrier's mass is the harmonic mean over directions.", "The distance to the next band is the least at one k-point, among the states within 0.1 eV of the edge.", "A density-of-states mass is that of one band with both spins which would hold as many carriers.", "Spin–orbit coupling on its heavy atoms can change the masses markedly.", "The moments are held in their order, which a real crystal may have lost at 300 K. Another order, even of nearly the same energy, can halve or double a heavy mass.", "These masses can depend strongly on the U, and with the same U two codes differed by a quarter in one of our tests. Real carriers in such a crystal may hop as small polarons, which are left out.", "Coordinates of k are in the reciprocal axes of the conventional cell.", "The remaining notes are on the crystal's structure and ground state.", "In our tests on five chlorides and bromides, the gap in r²SCAN with a U was up to 1.5 eV too narrow.", "r²SCAN+U+rVV10 can choose the wrong magnetic order, or give one to a crystal that really has none."], "caution": "Some of these results are doubtful; see the notes after them.", "structure": {"cell": {"a": 6.261, "c": 6.93}, "sites": [["In", "1a", 0, 0, 0], ["Cr", "1d", "1/3", "2/3", 0.5], ["V", "1f", "2/3", "1/3", 0.5], ["Cl", "6l", 0.0132, 0.3692, 0.6968]], "relaxed_in": "r²SCAN+U+rVV10 (U = 1 eV on Cr and 1 eV on V)", "starting_structure": "a calculated one from the Alexandria database"}, "values": {"electron_mass_mₑ": 2.9, "electron_masses_by_direction_mₑ": {"in the ab plane": 4.0, "along c": 1.9}, "electron_density_of_states_mass_mₑ": 2.8, "effective_density_of_conduction_states_at_300_K_per_cm3": 1.2e+20, "conduction_bottom_at": "near k = (0.67, −0.33, 0.34)", "distance_to_the_next_conduction_band_of_its_spin_eV": 0.09, "distance_to_the_conduction_bottom_of_the_other_spin_eV": 1.42, "hole_mass_mₑ": 1.7, "hole_masses_by_direction_mₑ": {"in the ab plane": 3.6, "along c": 0.82}, "hole_density_of_states_mass_mₑ": 1.9, "effective_density_of_valence_states_at_300_K_per_cm3": 6.7e+19, "valence_top_at": "near k = (0.33, 0.33, 0.11)", "distance_to_the_next_valence_band_of_its_spin_eV": 0.16, "distance_to_the_valence_top_of_the_other_spin_eV": 0.74}, "ground_state": {"method": "r²SCAN+U+rVV10", "program": "dft", "energy_above_hull_meV_per_atom": 43, "magnetic_order": "ferromagnetic", "kind_of_order_is_decided_in_this_method": false}, "notes_on_the_results": {"notes": ["The gap of these bands, 0.68 eV, is well under HSE06's, 1.51, but HSE06 can overstate the gaps of such compounds, so either may be the nearer.", "The remaining notes are on the crystal's structure and ground state.", "The magnetic order is undecided, since the lowest states are too close to rank with confidence.", "The gap depends on the order: in r²SCAN+U+rVV10 and on the same k-points, another state, with opposed spins and no net moment, has a gap that is 0.28 eV wider."]}, "run_times": {"this_property": ["r²SCAN+U+rVV10 single point with band energies, 5 runs (9 atoms, 192 k-points, spin-polarised): from 13 s (bands at 40 k-points) to 33 s (bands at 320 k-points) on 16 vCPUs, summing to 1.9 min.", "r²SCAN+U+rVV10 single point with band energies (9 atoms, 192 k-points, bands at 1 k-point, spin-polarised): 28 s on 4 vCPUs (Intel Xeon).", "BoltzTraP2, band interpolation and Boltzmann transport (9 atoms, 5 bands, 356 irreducible k-points): 6 s on 4 vCPUs (AMD EPYC).", "Together these used 33 vCPU-minutes."]}}